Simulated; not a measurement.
{"material": "amorphous SiO₂/largely crystalline HfO₂ with an oxide layer of 75% B and 25% La", "family": "dipole layers between amorphous silica and largely crystalline hafnia", "design": {"dopant": "B", "codopant": "La", "share": 25}, "added_cations_1e14_per_cm2": {"B": 5.44, "La": 1.81}, "method": "Learned potentials made this structure. NEP89 quenched the two films, and PET-MAD relaxed them, and then, with every mass set to 25 u, melted the middle of the stack at 5000 K, held it at 3200 K for 4.5 ps, cooled it to 1400 K in 9 ps and then to 100 K, and relaxed it. r²SCAN at 500 eV (PAW, Γ point, dipole correction) then relaxed it for up to 12 steps, towards 0.12 eV/Å. Atoms tagged 0 stayed where the potentials put them, and those tagged 2 moved as one body. The undoped stacks' and crystalline oxides' values were calculated beforehand in the DFT code, with the same PAW files. A threshold shift is the vacuum step of a blank, which is the same stack with a layer of HfO₂, less this stack's.", "check_against_measurements": "This method missed its check: for six elements, differences between mean shifts were 0.32 V off, where 0.25 was allowed and predicting no change gives 0.44. That supports a large change's direction, and not its size. The other quantities are unchecked.", "limits": "There is no silicon channel, gate metal or fixed charge, and the layer was put at the interface by hand. The potentials have no explicit long-range electrostatics. PET-MAD's energies favour large dipoles more than r²SCAN's do, so it probably exaggerates differences between layers. The slab's free faces can set its gap. The melt's height is fixed by an assumed volume for each oxide, which the added thickness mostly repeats.", "note": "This is one small glass. Its step scatters from glass to glass by 0.6 to 1.2 V, depending on the layer, so only the mean of many is a prediction. A state's shares are as the DFT code divides it among the atoms, and another division would give other shares.", "zero_of_the_shifts": "The blank only adds HfO₂ to HfO₂, which should shift nothing, yet its vacuum step lies 0.26 ± 0.05 V from that of the stack with no layer, for an unknown cause. So the zero of these shifts is unsure by about that much, and those from the blank were mostly more negative than the measured ones.", "threshold_shift_of_all_cells_V": {"mean": -0.348, "standard_error": 0.078, "cells": 126, "mean_from_the_stack_with_no_layer": -0.085}, "r2SCAN": {"vacuum_step_hafnia_less_silica_eV": -1.717, "slab_gap_eV": 4.288, "highest_filled_state_shares": {"Si": 0.03, "O": 0.93, "Hf": 0.0, "B": 0.0, "La": 0.04}, "lowest_empty_state_shares": {"Si": 0.0, "O": 0.4, "Hf": 0.6, "B": 0.01, "La": 0.0}, "threshold_shift_V": -0.305, "largest_force_left_eV_per_angstrom": 0.041, "dopants": {"B": {"effective_coordination_number": 2.96, "oxygen_bond_angstrom": 1.372, "share_of_its_oxygens_on_Si": 0.06, "share_of_its_oxygens_on_Hf": 0.88}, "La": {"effective_coordination_number": 4.51, "oxygen_bond_angstrom": 2.373, "share_of_its_oxygens_on_Si": 0.3, "share_of_its_oxygens_on_Hf": 0.7}}, "Si_O_Si_bridges": 46, "oxygens_on_one_Si": 4, "O_O_bonds": 0}, "structure_from_the_learned_potentials": {"cell_angstrom": [10.5, 10.5, 29.0], "elements": "Si O Si O Si O Si Si O O O Si O Si O O O Si O O O O Si O Si O O O O Si O O O O O O Si Si Si Si Si O O O O O Si O O O O O O O O O Si O O O Si Si O O O Si O Si O O Si Si O O Hf Hf O O Hf O Hf O O O O Hf Hf O Hf O Hf O O Hf O O O O O Hf O Hf O O O O Hf O O O O Hf O O Hf O O Hf Hf O O Hf O Hf Hf O Hf O O O Hf O O O Hf O O O O O O Hf Hf O B O O O O O B B O O O B B B La O O La O O", "tags": "01010000111111011111110110011001001011101000011110000010000101001101001012122112212112211222111221112121111122121111221112221212122122122212122211111111111111111111", "positions_angstrom": [[3.743, 9.258, 7.344], [5.354, 3.328, 11.139], [0.996, 9.025, 6.503], [3.887, 1.225, 10.644], [5.669, 6.847, 7.51], [3.729, 0.395, 7.558], [1.188, 6.043, 6.184], [9.689, 3.949, 5.952], [9.004, 9.132, 12.666], [1.826, 5.448, 11.912], [7.933, 6.866, 13.633], [8.72, 1.189, 9.369], [1.326, 7.609, 10.429], [1.33, 4.123, 11.104], [6.398, 7.084, 8.936], [5.755, 8.022, 12.965], [6.721, 10.322, 12.118], [6.254, 6.656, 13.606], [0.336, 4.608, 9.934], [8.732, 10.42, 10.376], [5.98, 5.363, 12.672], [6.365, 0.801, 16.655], [3.985, 4.706, 6.305], [8.983, 1.284, 12.592], [5.396, 9.588, 12.755], [5.349, 4.508, 5.379], [6.988, 3.467, 7.213], [8.962, 2.51, 10.259], [4.127, 9.508, 11.747], [10.188, 5.199, 8.618], [9.614, 4.097, 7.579], [2.442, 0.753, 12.867], [8.946, 6.193, 8.902], [3.477, 3.138, 6.543], [0.249, 3.265, 12.036], [4.702, 2.614, 8.625], [6.578, 4.282, 11.622], [8.764, 7.568, 12.384], [4.161, 2.721, 10.194], [4.295, 1.884, 7.24], [9.203, 2.72, 11.847], [2.595, 9.152, 6.195], [4.532, 5.652, 7.555], [8.241, 4.316, 5.247], [0.747, 9.041, 8.114], [2.698, 3.473, 10.48], [1.242, 6.959, 11.922], [7.951, 7.38, 11.017], [10.179, 6.798, 12.395], [8.18, 1.117, 6.208], [0.695, 7.567, 5.836], [9.844, 1.242, 8.218], [0.072, 10.287, 6.015], [0.232, 5.026, 5.366], [1.846, 10.114, 10.44], [2.716, 5.594, 5.78], [6.854, 4.629, 6.061], [5.634, 1.477, 6.428], [7.288, 1.22, 8.619], [7.932, 3.651, 12.318], [9.772, 1.103, 6.566], [8.324, 10.432, 11.964], [5.046, 8.304, 7.008], [3.22, 8.6, 8.737], [7.096, 4.992, 10.275], [7.606, 6.419, 9.76], [6.85, 6.189, 6.571], [1.751, 8.843, 9.429], [0.929, 5.877, 7.794], [10.278, 2.436, 5.768], [3.003, 0.161, 11.477], [7.044, 1.832, 7.123], [4.289, 1.476, 20.079], [3.086, 3.046, 21.741], [5.382, 1.384, 18.296], [1.837, 6.538, 23.327], [5.94, 4.793, 23.751], [5.626, 6.438, 15.058], [2.911, 10.027, 19.615], [0.691, 4.789, 23.753], [1.838, 3.04, 23.327], [1.79, 1.169, 19.844], [8.335, 3.04, 21.741], [1.693, 10.205, 17.689], [9.426, 4.673, 20.113], [9.749, 8.288, 22.223], [7.087, 3.041, 23.328], [10.068, 8.594, 16.461], [2.766, 3.114, 19.589], [0.693, 8.289, 23.747], [4.5, 8.292, 22.223], [5.614, 10.042, 21.937], [9.008, 6.173, 18.041], [5.941, 5.112, 16.469], [1.035, 3.045, 18.547], [0.693, 1.291, 23.75], [8.334, 6.544, 21.74], [6.04, 3.46, 18.532], [1.759, 4.94, 19.99], [5.285, 8.194, 18.104], [3.134, 4.794, 23.699], [7.945, 6.656, 19.587], [0.363, 6.537, 21.937], [1.155, 6.521, 18.009], [4.278, 8.163, 20.054], [1.734, 8.402, 19.588], [8.291, 9.964, 19.705], [7.034, 1.168, 19.492], [0.365, 3.041, 21.937], [3.084, 10.04, 21.739], [9.517, 1.297, 20.038], [9.75, 4.789, 22.224], [4.513, 4.649, 20.058], [6.93, 4.802, 20.129], [0.363, 1.145, 18.347], [6.194, 8.934, 16.521], [8.384, 1.294, 23.699], [1.836, 10.039, 23.324], [1.58, 8.238, 17.011], [0.028, 1.854, 16.419], [4.433, 10.102, 18.247], [9.75, 1.291, 22.223], [5.942, 1.291, 23.752], [7.086, 6.542, 23.326], [8.079, 2.992, 19.637], [3.135, 8.291, 23.697], [2.726, 6.693, 19.512], [3.134, 1.293, 23.692], [6.944, 8.517, 19.319], [8.381, 4.792, 23.695], [4.5, 4.792, 22.224], [9.31, 8.239, 20.123], [8.385, 8.291, 23.699], [8.334, 10.042, 21.742], [0.187, 4.886, 18.546], [5.614, 3.041, 21.938], [3.085, 6.541, 21.74], [5.943, 8.294, 23.75], [6.169, 6.316, 18.128], [0.361, 10.04, 21.937], [8.186, 9.927, 15.837], [4.502, 1.291, 22.221], [7.088, 10.041, 23.328], [5.614, 6.543, 21.936], [9.186, 9.589, 16.691], [10.417, 4.286, 16.461], [3.57, 2.205, 17.569], [9.264, 10.254, 17.933], [3.268, 4.468, 17.904], [2.371, 8.987, 15.169], [1.864, 7.915, 14.431], [9.97, 3.028, 16.776], [4.548, 3.698, 15.999], [4.99, 10.371, 14.098], [1.243, 7.002, 15.23], [5.754, 4.395, 19.547], [6.87, 10.088, 16.294], [3.746, 3.524, 17.082], [3.182, 0.687, 14.958], [9.067, 3.001, 17.904], [7.659, 4.751, 15.848], [9.376, 6.236, 15.667], [3.457, 7.481, 17.64], [1.968, 7.86, 13.061]]}, "structure_after_r2SCAN": {"cell_angstrom": [10.5, 10.5, 29.0], "elements": "Si O Si O Si O Si Si O O O Si O Si O O O Si O O O O Si O Si O O O O Si O O O O O O Si Si Si Si Si O O O O O Si O O O O O O O O O Si O O O Si Si O O O Si O Si O O Si Si O O Hf Hf O O Hf O Hf O O O O Hf Hf O Hf O Hf O O Hf O O O O O Hf O Hf O O O O Hf O O O O Hf O O Hf O O Hf Hf O O Hf O Hf Hf O Hf O O O Hf O O O Hf O O O O O O Hf Hf O B O O O O O B B O O O B B B La O O La O O", "tags": "01010000111111011111110110011001001011101000011110000010000101001101001012122112212112211222111221112121111122121111221112221212122122122212122211111111111111111111", "positions_angstrom": [[3.743, 9.258, 7.344], [5.319, 3.296, 11.148], [0.996, 9.025, 6.503], [3.97, 1.106, 10.58], [5.669, 6.847, 7.51], [3.729, 0.395, 7.558], [1.188, 6.043, 6.184], [9.689, 3.949, 5.952], [9.156, 9.047, 12.562], [1.856, 5.324, 11.826], [8.063, 6.791, 13.627], [8.716, 1.158, 9.356], [1.271, 7.486, 10.29], [1.314, 3.998, 11.058], [6.398, 7.084, 8.936], [5.757, 7.919, 13.178], [6.805, 10.124, 12.134], [6.397, 6.552, 13.674], [0.323, 4.531, 9.907], [8.744, 10.365, 10.327], [6.045, 5.342, 12.651], [7.151, 0.324, 16.344], [3.985, 4.706, 6.305], [8.984, 1.199, 12.564], [5.458, 9.483, 12.823], [5.349, 4.508, 5.379], [6.988, 3.467, 7.213], [8.954, 2.465, 10.255], [4.229, 9.41, 11.759], [10.188, 5.199, 8.618], [9.614, 4.097, 7.579], [2.496, 0.684, 12.782], [8.946, 6.193, 8.902], [3.477, 3.138, 6.543], [0.222, 3.209, 12.043], [4.702, 2.614, 8.625], [6.571, 4.235, 11.595], [8.842, 7.489, 12.358], [4.166, 2.633, 10.191], [4.295, 1.884, 7.24], [9.179, 2.643, 11.839], [2.595, 9.152, 6.195], [4.532, 5.652, 7.555], [8.241, 4.316, 5.247], [0.747, 9.041, 8.114], [2.658, 3.299, 10.456], [1.285, 6.832, 11.772], [7.957, 7.296, 11.038], [10.252, 6.681, 12.369], [8.18, 1.117, 6.208], [0.695, 7.567, 5.836], [9.844, 1.242, 8.218], [0.072, 10.287, 6.015], [0.232, 5.026, 5.366], [1.886, 9.994, 10.474], [2.716, 5.594, 5.78], [6.854, 4.629, 6.061], [5.634, 1.477, 6.428], [7.288, 1.22, 8.619], [7.912, 3.577, 12.293], [9.772, 1.103, 6.566], [8.384, 10.325, 11.922], [5.046, 8.304, 7.008], [3.22, 8.6, 8.737], [7.084, 4.937, 10.236], [7.593, 6.378, 9.754], [6.85, 6.189, 6.571], [1.746, 8.788, 9.407], [0.929, 5.877, 7.794], [10.278, 2.436, 5.768], [3.098, 0.048, 11.445], [7.044, 1.832, 7.123], [4.948, 0.9, 19.7], [3.755, 2.481, 21.356], [6.057, 0.837, 17.904], [2.506, 5.973, 22.942], [6.609, 4.228, 23.366], [5.943, 6.104, 15.151], [3.587, 9.506, 19.235], [1.359, 4.224, 23.369], [2.506, 2.475, 22.942], [2.435, 0.655, 19.507], [9.004, 2.475, 21.356], [2.32, 9.718, 17.366], [10.121, 4.059, 19.727], [10.418, 7.723, 21.838], [7.756, 2.476, 22.943], [10.647, 7.99, 16.204], [3.442, 2.585, 19.224], [1.362, 7.724, 23.363], [5.168, 7.727, 21.838], [6.283, 9.477, 21.553], [9.632, 5.587, 17.671], [6.499, 4.526, 16.207], [1.757, 2.526, 18.104], [1.361, 0.726, 23.365], [9.003, 5.978, 21.356], [6.706, 2.95, 18.099], [2.434, 4.388, 19.609], [5.932, 7.648, 17.609], [3.802, 4.229, 23.314], [8.565, 6.119, 19.194], [1.032, 5.972, 21.553], [1.802, 5.976, 17.667], [4.943, 7.609, 19.652], [2.387, 7.88, 19.223], [8.91, 9.405, 19.324], [7.677, 0.645, 19.146], [1.034, 2.476, 21.552], [3.752, 9.475, 21.355], [10.169, 0.76, 19.687], [10.419, 4.224, 21.839], [5.194, 4.055, 19.688], [7.605, 4.226, 19.764], [1.0, 0.655, 18.047], [6.904, 8.468, 16.105], [9.053, 0.729, 23.314], [2.505, 9.474, 22.94], [2.19, 7.726, 16.712], [0.786, 1.314, 16.014], [5.118, 9.562, 17.869], [10.419, 0.726, 21.838], [6.61, 0.726, 23.368], [7.754, 5.976, 22.941], [8.757, 2.44, 19.267], [3.803, 7.726, 23.313], [3.386, 6.167, 19.141], [3.803, 0.727, 23.308], [7.588, 7.995, 18.856], [9.05, 4.227, 23.311], [5.168, 4.227, 21.839], [9.93, 7.686, 19.734], [9.054, 7.726, 23.314], [9.003, 9.477, 21.357], [0.848, 4.346, 18.152], [6.282, 2.476, 21.554], [3.753, 5.976, 21.356], [6.611, 7.728, 23.365], [6.79, 5.755, 17.855], [1.03, 9.475, 21.552], [8.911, 9.44, 15.464], [5.171, 0.726, 21.837], [7.757, 9.476, 22.943], [6.282, 5.978, 21.551], [9.84, 9.054, 16.367], [11.012, 3.742, 16.056], [4.225, 1.703, 17.248], [9.924, 9.751, 17.587], [3.996, 3.997, 17.515], [2.789, 8.631, 14.911], [2.27, 7.605, 14.15], [10.657, 2.463, 16.376], [5.144, 3.132, 15.584], [5.075, 10.34, 14.11], [1.844, 6.54, 14.893], [6.432, 3.857, 19.151], [7.604, 9.619, 15.932], [4.404, 3.008, 16.712], [3.135, 0.523, 14.893], [9.779, 2.353, 17.516], [8.176, 4.336, 15.418], [9.951, 5.722, 15.228], [4.064, 7.004, 17.266], [2.117, 7.753, 12.798]]}, "run_times": ["melt and quench of 2 cells with the learned potential PET-MAD, 64 runs (164 atoms): 2,804 to 8,060 s each on 4 vCPUs (AMD EPYC, Intel Xeon).", "r²SCAN relaxation, 128 runs (164 atoms): 140 to 1,223 s each on 16 vCPUs (AMD EPYC, Intel Xeon).", "HSE06 single point, 4 runs (164 atoms): 433 to 554 s each on 16 vCPUs (AMD EPYC)."]}